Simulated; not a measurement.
{"material": "amorphous SiO₂/largely crystalline HfO₂ with an oxide layer of 75% Tm and 25% C", "family": "dipole layers between amorphous silica and largely crystalline hafnia", "design": {"dopant": "Tm", "codopant": "C", "share": 25}, "added_cations_1e14_per_cm2": {"C": 1.81, "Tm": 5.44}, "method": "Learned potentials made this structure. NEP89 quenched the two films, and PET-MAD relaxed them, and then, with every mass set to 25 u, melted the middle of the stack at 5000 K, held it at 3200 K for 4.5 ps, cooled it to 1400 K in 9 ps and then to 100 K, and relaxed it. r²SCAN in our DFT code at 500 eV (PAW, Γ point, dipole correction) then relaxed it for up to 12 steps, towards 0.12 eV/Å. Atoms tagged 0 stayed where the potentials put them, and those tagged 2 moved as one body. The undoped stacks' and crystalline oxides' values were calculated beforehand in our DFT code, with the same PAW files. A threshold shift is the vacuum step of a blank, which is the same stack with a layer of HfO₂, less this stack's. The learned potential is poor for open 4f shells, so it melted Lu in place of Tm, and only the DFT relaxation tells the two apart. There Tm is trivalent, with its 4f electrons held in the core, so their levels are left out of the gap. In trials with C alone, no chain of bonds joined the silica to the hafnia in 12 of 16 cells. The shift of such a cell is that of two separate faces with the oxide between them, and not of a bonded gate stack. About half of the carbon was free CO₂.", "check_against_measurements": "This method missed its check: for six elements, differences between mean shifts were 0.32 V off, where 0.25 was allowed and predicting no change gives 0.44. That supports a large change's direction, and not its size. The other quantities are unchecked. No measured shift was compared for C. No measured shift was compared for Tm.", "limits": "There is no silicon channel, gate metal or fixed charge, and the layer was put at the interface by hand. The potentials have no explicit long-range electrostatics. PET-MAD's energies favour large dipoles more than r²SCAN's do, so it probably exaggerates differences between layers. The slab's free faces can set its gap. The melt's height is fixed by an assumed volume for each oxide, which the added thickness mostly repeats.", "note": "This is one small glass. Its step scatters from glass to glass by 0.6 to 1.2 V, depending on the layer, so only the mean of many is a prediction. A state's shares are as our DFT code divides it among the atoms, and another division would give other shares.", "caution": "Some of these results are doubtful; see the notes after them.", "zero_of_the_shifts": "The blank only adds HfO₂ to HfO₂, which should shift nothing, yet its vacuum step lies 0.26 ± 0.05 V from that of the stack with no layer, for an unknown cause. So the zero of these shifts is unsure by about that much, and those from the blank were mostly more negative than the measured ones.", "threshold_shift_of_all_cells_V": {"mean": -0.318, "standard_error": 0.092, "cells": 124, "mean_from_the_stack_with_no_layer": -0.047}, "r2SCAN": {"vacuum_step_hafnia_less_silica_eV": -2.335, "slab_gap_eV": 3.52, "highest_filled_state_shares": {"O": 0.94, "Si": 0.03, "Hf": 0.0, "Tm": 0.02, "C": 0.0}, "lowest_empty_state_shares": {"O": 0.44, "Si": 0.0, "Hf": 0.55, "Tm": 0.0, "C": 0.0}, "threshold_shift_V": 0.75, "largest_force_left_eV_per_angstrom": 0.042, "dopants": {"C": {"effective_coordination_number": 2.9, "oxygen_bond_angstrom": 1.275, "share_of_its_oxygens_on_Si": 0.0, "share_of_its_oxygens_on_Hf": 0.33}, "Tm": {"effective_coordination_number": 5.3, "oxygen_bond_angstrom": 2.214, "share_of_its_oxygens_on_Si": 0.45, "share_of_its_oxygens_on_Hf": 0.48}}, "Si_O_Si_bridges": 41, "oxygens_on_one_Si": 14, "O_O_bonds": 0}, "structure_from_the_learned_potentials": {"cell_angstrom": [10.5, 10.5, 30.0], "elements": "O O Si O O O O Si O O O Si O O O Si O Si Si O O O O O O O Si O Si Si O O O Si O O Si O Si O Si O O O O Si O O Si O Si O O O O Si O O Si O O Si Si O O Si Si O Si Si O O O Hf O Hf O Hf Hf Hf Hf Hf O O O O O Hf O O O O O O O Hf O Hf O Hf O Hf O O Hf O Hf O Hf O O O Hf O O O O Hf O O O O O Hf O Hf Hf O O O Hf O Hf O O O O Hf O Hf O O O O Tm O O O Tm Tm C O O C O O O O Tm O O O Tm Tm O", "tags": "011101100111100111110100110110010101000001100110000011000111101100001101111222121222221211121211222122211122121111222122121211211211111122222121111111111111111111111", "positions_angstrom": [[8.967, 6.445, 8.497], [5.229, 7.783, 19.039], [1.507, 3.417, 12.215], [4.944, 6.907, 9.97], [9.405, 0.626, 8.383], [7.708, 8.724, 12.883], [8.535, 6.065, 12.727], [9.169, 3.607, 6.628], [5.308, 5.463, 5.669], [2.896, 3.576, 13.012], [5.98, 7.042, 12.456], [7.621, 7.279, 12.153], [3.788, 8.291, 11.973], [7.286, 8.563, 8.26], [1.901, 3.538, 7.91], [0.437, 0.487, 12.364], [9.645, 8.804, 9.506], [2.049, 4.338, 9.293], [9.374, 10.401, 9.79], [2.67, 9.386, 9.891], [4.008, 9.13, 7.749], [3.644, 4.691, 9.403], [6.119, 5.39, 8.102], [0.86, 5.498, 9.17], [3.308, 0.572, 11.633], [4.645, 3.617, 18.372], [3.455, 10.267, 8.745], [5.495, 4.126, 13.587], [2.77, 9.547, 11.494], [6.698, 5.622, 6.55], [3.082, 10.198, 5.587], [7.954, 0.161, 10.418], [2.336, 0.606, 7.921], [5.996, 1.044, 15.575], [7.866, 4.524, 6.203], [1.028, 1.953, 12.698], [9.377, 0.523, 6.756], [7.292, 7.122, 6.194], [1.704, 3.716, 6.307], [3.676, 7.601, 5.454], [1.979, 0.696, 6.326], [1.435, 9.658, 12.425], [8.024, 6.85, 20.185], [3.804, 6.419, 7.634], [4.608, 0.813, 9.268], [4.386, 3.932, 12.47], [5.703, 0.237, 11.92], [8.884, 2.026, 6.303], [8.414, 7.812, 9.171], [9.402, 3.874, 8.213], [4.685, 5.792, 8.825], [0.396, 0.261, 6.178], [1.737, 3.438, 10.597], [0.394, 4.565, 12.554], [2.661, 4.949, 5.744], [9.754, 5.168, 9.118], [0.123, 4.007, 5.945], [9.201, 4.774, 10.593], [3.275, 3.495, 17.428], [4.035, 5.451, 11.881], [7.732, 7.37, 10.565], [7.172, 8.71, 6.626], [9.273, 4.645, 12.222], [4.81, 2.749, 11.352], [8.358, 9.813, 6.257], [4.127, 9.036, 6.133], [3.829, 6.07, 6.051], [2.122, 2.226, 5.75], [4.614, 6.894, 11.546], [4.708, 1.142, 10.999], [5.762, 9.239, 5.96], [10.498, 0.493, 10.801], [6.478, 5.879, 17.034], [5.431, 3.372, 20.236], [9.699, 0.453, 13.41], [3.821, 9.364, 23.012], [0.319, 5.483, 24.491], [2.068, 1.528, 24.115], [2.02, 10.392, 20.378], [7.316, 4.12, 23.022], [9.08, 5.134, 20.326], [2.069, 6.78, 24.12], [9.059, 5.531, 22.54], [7.321, 7.928, 24.546], [9.057, 0.28, 22.528], [0.319, 7.926, 24.542], [4.204, 1.737, 20.561], [0.318, 4.117, 23.017], [7.012, 9.232, 20.85], [6.861, 0.527, 16.914], [3.688, 4.269, 20.966], [5.572, 8.25, 22.731], [9.083, 3.293, 19.157], [2.068, 5.53, 22.536], [0.175, 3.951, 20.996], [7.983, 7.225, 16.7], [7.316, 2.675, 24.544], [7.318, 9.366, 23.012], [9.065, 3.004, 22.728], [4.705, 5.979, 18.101], [9.068, 8.25, 22.728], [0.317, 9.365, 23.013], [7.313, 0.233, 24.486], [9.873, 1.548, 16.91], [9.525, 1.971, 20.652], [1.699, 10.392, 18.416], [9.064, 1.53, 24.114], [5.567, 3.004, 22.73], [1.951, 4.931, 20.198], [5.57, 5.532, 22.538], [6.812, 8.21, 15.497], [5.672, 5.45, 19.789], [8.052, 1.896, 17.863], [2.021, 3.644, 18.601], [3.82, 0.23, 24.485], [2.07, 3.001, 22.725], [0.319, 2.674, 24.537], [6.122, 7.217, 20.66], [5.566, 0.281, 22.526], [3.819, 7.925, 24.542], [7.402, 4.005, 20.987], [2.069, 8.251, 22.728], [4.738, 10.39, 18.476], [5.57, 6.779, 24.124], [10.296, 3.932, 15.295], [5.64, 9.208, 17.258], [5.566, 1.526, 24.115], [7.377, 8.647, 18.052], [0.244, 6.092, 19.66], [0.31, 0.233, 24.484], [5.411, 0.241, 20.253], [2.815, 6.242, 18.967], [1.067, 1.693, 17.945], [6.651, 1.82, 19.549], [8.605, 3.353, 12.91], [0.886, 1.635, 20.138], [7.315, 5.484, 24.502], [9.067, 6.781, 24.124], [3.815, 2.673, 24.544], [3.819, 4.117, 23.018], [2.066, 0.278, 22.532], [3.9, 7.747, 14.585], [3.818, 5.483, 24.494], [3.79, 9.491, 20.918], [1.113, 7.086, 17.772], [9.122, 5.771, 15.764], [2.571, 2.203, 16.761], [2.124, 7.702, 15.93], [5.613, 8.879, 13.816], [9.068, 2.275, 14.708], [3.354, 7.716, 15.711], [5.054, 10.196, 15.412], [0.41, 9.342, 20.825], [10.174, 5.011, 15.919], [3.746, 4.8, 16.534], [4.157, 7.71, 16.802], [9.702, 7.898, 17.734], [7.089, 1.12, 14.367], [8.955, 8.887, 19.552], [0.586, 5.374, 16.732], [5.093, 2.307, 15.862], [7.694, 3.088, 16.305], [5.888, 4.165, 15.594], [7.753, 0.318, 12.415], [8.982, 0.584, 19.369]]}, "structure_after_r2SCAN": {"cell_angstrom": [10.5, 10.5, 30.0], "elements": "O O Si O O O O Si O O O Si O O O Si O Si Si O O O O O O O Si O Si Si O O O Si O O Si O Si O Si O O O O Si O O Si O Si O O O O Si O O Si O O Si Si O O Si Si O Si Si O O O Hf O Hf O Hf Hf Hf Hf Hf O O O O O Hf O O O O O O O Hf O Hf O Hf O Hf O O Hf O Hf O Hf O O O Hf O O O O Hf O O O O O Hf O Hf Hf O O O Hf O Hf O O O O Hf O Hf O O O O Tm O O O Tm Tm C O O C O O O O Tm O O O Tm Tm O", "tags": "011101100111100111110100110110010101000001100110000011000111101100001101111222121222221211121211222122211122121111222122121211211211111122222121111111111111111111111", "positions_angstrom": [[8.967, 6.445, 8.497], [5.164, 7.787, 18.915], [1.489, 3.434, 12.186], [4.957, 6.918, 9.959], [9.405, 0.626, 8.383], [7.728, 8.815, 12.789], [8.529, 6.099, 12.716], [9.169, 3.607, 6.628], [5.308, 5.463, 5.669], [2.89, 3.589, 12.969], [5.98, 7.108, 12.44], [7.627, 7.333, 12.135], [3.805, 8.353, 11.926], [7.286, 8.563, 8.26], [1.901, 3.538, 7.91], [0.375, 0.495, 12.431], [9.635, 8.813, 9.521], [2.045, 4.343, 9.285], [9.201, 10.374, 9.756], [2.633, 9.42, 9.882], [4.008, 9.13, 7.749], [3.635, 4.705, 9.414], [6.119, 5.39, 8.102], [0.86, 5.498, 9.17], [3.332, 0.593, 11.637], [4.621, 3.588, 18.234], [3.455, 10.267, 8.745], [5.521, 4.168, 13.464], [2.761, 9.59, 11.474], [6.698, 5.622, 6.55], [3.082, 10.198, 5.587], [7.717, 0.048, 10.26], [2.336, 0.606, 7.921], [5.969, 1.101, 15.467], [7.866, 4.524, 6.203], [0.989, 1.968, 12.652], [9.377, 0.523, 6.756], [7.292, 7.122, 6.194], [1.704, 3.716, 6.307], [3.676, 7.601, 5.454], [1.979, 0.696, 6.326], [1.398, 9.705, 12.359], [7.93, 6.831, 20.057], [3.804, 6.419, 7.634], [4.608, 0.813, 9.268], [4.364, 3.973, 12.399], [5.733, 0.324, 11.949], [8.884, 2.026, 6.303], [8.414, 7.812, 9.171], [9.402, 3.874, 8.213], [4.685, 5.792, 8.825], [0.396, 0.261, 6.178], [1.718, 3.424, 10.574], [0.388, 4.588, 12.536], [2.661, 4.949, 5.744], [9.754, 5.168, 9.118], [0.123, 4.007, 5.945], [9.186, 4.781, 10.584], [3.295, 3.454, 17.236], [3.994, 5.515, 11.88], [7.726, 7.352, 10.549], [7.172, 8.71, 6.626], [9.267, 4.677, 12.205], [4.782, 2.788, 11.286], [8.358, 9.813, 6.257], [4.127, 9.036, 6.133], [3.829, 6.07, 6.051], [2.122, 2.226, 5.75], [4.616, 6.938, 11.529], [4.721, 1.17, 10.979], [5.762, 9.239, 5.96], [10.076, 0.505, 11.003], [6.439, 5.958, 16.939], [5.354, 3.358, 20.106], [9.724, 0.457, 13.563], [3.752, 9.336, 22.888], [0.25, 5.455, 24.368], [1.999, 1.5, 23.991], [1.984, 10.366, 20.248], [7.247, 4.092, 22.898], [9.016, 5.136, 20.205], [2.0, 6.752, 23.996], [8.99, 5.503, 22.416], [7.252, 7.9, 24.423], [8.988, 0.252, 22.405], [0.25, 7.898, 24.419], [4.14, 1.704, 20.462], [0.25, 4.089, 22.893], [6.943, 9.219, 20.744], [6.799, 0.571, 16.823], [3.6, 4.23, 20.838], [5.503, 8.222, 22.607], [9.002, 3.282, 19.079], [1.999, 5.502, 22.413], [0.119, 3.912, 20.872], [7.94, 7.319, 16.602], [7.247, 2.647, 24.421], [7.249, 9.338, 22.888], [8.996, 2.976, 22.604], [4.641, 5.99, 17.961], [8.999, 8.222, 22.604], [0.249, 9.337, 22.89], [7.244, 0.205, 24.362], [9.86, 1.549, 16.832], [9.52, 1.962, 20.529], [1.665, 10.281, 18.283], [8.995, 1.502, 23.99], [5.498, 2.976, 22.607], [1.884, 4.869, 20.004], [5.501, 5.504, 22.414], [6.778, 8.3, 15.397], [5.56, 5.447, 19.676], [8.015, 1.887, 17.786], [2.015, 3.593, 18.407], [3.751, 0.202, 24.361], [2.001, 2.973, 22.602], [0.25, 2.646, 24.414], [6.022, 7.2, 20.53], [5.497, 0.253, 22.403], [3.75, 7.897, 24.418], [7.32, 4.02, 20.867], [2.0, 8.223, 22.604], [4.666, 10.397, 18.364], [5.501, 6.751, 24.001], [10.281, 4.009, 15.276], [5.57, 9.243, 17.118], [5.498, 1.498, 23.991], [7.302, 8.702, 17.965], [0.182, 6.075, 19.55], [0.242, 0.205, 24.361], [5.366, 0.224, 20.128], [2.755, 6.224, 18.849], [1.102, 1.615, 17.776], [6.592, 1.801, 19.453], [8.615, 3.352, 12.865], [0.876, 1.614, 19.939], [7.246, 5.456, 24.378], [8.998, 6.753, 24.0], [3.746, 2.645, 24.42], [3.75, 4.089, 22.895], [1.997, 0.25, 22.408], [3.894, 7.862, 14.476], [3.75, 5.455, 24.37], [3.734, 9.45, 20.8], [1.116, 7.24, 17.697], [9.069, 5.828, 15.707], [2.597, 2.142, 16.593], [2.066, 7.75, 15.757], [5.616, 9.053, 13.651], [9.093, 2.305, 14.702], [3.304, 7.778, 15.57], [4.995, 10.282, 15.31], [0.359, 9.34, 20.713], [10.148, 5.107, 15.872], [3.739, 4.801, 16.397], [4.072, 7.737, 16.696], [9.652, 7.94, 17.673], [7.092, 1.142, 14.289], [8.872, 8.875, 19.481], [0.558, 5.518, 16.662], [5.105, 2.397, 15.743], [7.698, 3.117, 16.262], [5.956, 4.241, 15.468], [7.862, 0.481, 12.27], [8.931, 0.58, 19.282]]}, "notes_on_the_results": {"known_limit": "Where our DFT code holds a lanthanide's 4f shell in the core, it uses pslibrary's PAW files with an added f projector. That projector was set by agreement with VASP, so a repeat in VASP isn't wholly independent. "}, "run_times": ["melt and quench of 2 cells with the learned potential PET-MAD, 64 runs (165 atoms): 2,733 to 6,020 s each on 4 vCPUs (AMD EPYC).", "r²SCAN relaxation in our DFT code, 126 runs (165 atoms): 150 to 1,183 s each on 16 vCPUs (AMD EPYC, Intel Xeon).", "HSE06 single point in our DFT code, 4 runs (165 atoms): 540 to 1,807 s each on 16 vCPUs (AMD EPYC, Intel Xeon)."]}